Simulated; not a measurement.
{"formula": "RbHg2MnCl8", "space_group": "P-1", "property": "band gap", "method": {"name": "HSE06, without phonons or spin–orbit coupling, but for the values that name the coupling", "program": "dft", "known_error": "In our tests on 44 magnetic insulators of 3d metals, HSE06 missed the measured gap, mostly an edge of absorption, by 0.7 eV on average, and was usually too wide."}, "notes": ["Whether the gap is direct is judged in the zone of the magnetic cell, which is twice as large as the crystal's primitive cell and folds its bands.", "That is with the moments along c, and is only an estimate, since a magnet's band edges may be other states in the two methods.", "The remaining notes are on the crystal's structure and ground state.", "r²SCAN+U+rVV10 can choose the wrong magnetic order, or give one to a crystal that really has none."], "caution": "The crystal's structure or ground state is in some doubt; see the notes after the results.", "values": {"band_gap_eV": 2.19, "gap_type": "indirect", "least_direct_gap_eV": 2.29, "band_gap_with_spin_orbit_eV": 2.18, "sizes_of_the_largest_moments_within_atomic_spheres_μB": {"Mn": 3.71}}, "structure": {"cell": {"a": 6.342, "b": 6.227, "c": 8.505, "alpha": 71.75, "beta": 80.28, "gamma": 79.7}, "sites": [["Rb", "1a", 0, 0, 0], ["Hg", "2i", 0.4715, 0.5209, 0.7698], ["Mn", "1g", 0, 0.5, 0.5], ["Cl", "2i", 0.0723, 0.5668, 0.7748], ["Cl", "2i", 0.2518, 0.7469, 0.3468], ["Cl", "2i", 0.2637, 0.198, 0.5342], ["Cl", "2i", 0.5165, 0.7999, 0.9124]], "relaxed_in": "r²SCAN+U+rVV10 (U = 1.7 eV on Mn)", "starting_structure": "a calculated one from the Alexandria database"}, "ground_state": {"method": "r²SCAN+U+rVV10", "program": "dft", "energy_above_hull_meV_per_atom": 45, "band_gap_eV": 1.14, "band_gap_with_spin_orbit_eV": 1.13, "magnetic_order": "antiferromagnetic", "kind_of_order_is_decided_in_this_method": false}, "notes_on_the_results": {"notes": ["The gap with spin–orbit coupling is HSE06's, less the 0.01 eV that the coupling takes from the gap in r²SCAN+U+rVV10 on this structure.", "The remaining notes are on the crystal's structure and ground state.", "The crystal's relaxation moved far from the starting structure.", "The magnetic order is undecided, since the lowest states are too close to rank with confidence.", "The gap depends on the order: in r²SCAN+U+rVV10 and on the same k-points, another state, with a net moment of 4.0 μB per formula unit, has a gap that is 0.27 eV narrower."]}, "run_times": {"this_property": ["HSE06 single point with band energies (24 atoms, 18 k-points, bands at 8 k-points, spin-polarised): 1.9 min on 32 vCPUs (AMD EPYC)."]}}